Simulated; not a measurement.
{"formula": "Ni3Cu", "space_group": "P6_3/mmc", "property": "relaxed structure and formation energy", "method": {"name": "r²SCAN", "program": "dft", "known_error": "On magnetic metals in our tests, it missed measured formation enthalpies by 0.08 eV per atom and volumes by 2% on average. Its competing phases and elements may have used any of our builds. Put on one zero, their energies agreed within 0.13 meV per atom in nine of ten, but about one magnetic run in fifty ended in another state."}, "notes": ["A learned potential took the relaxation's first steps, and DFT finished it. No distortion of lower symmetry was looked for, except any that an order of spins or orbitals brings, so the crystal may be unstable against one.", "The hull is built from a list of measured and predicted phases of these elements, in the same method. Most of those were relaxed by a learned potential and then loosely by DFT, which in a few left the potential's cell as it was.", "In our tests the cohesive energies of 22 transition metals missed by 0.4 eV per atom on average, and a compound carries its elements' errors in proportion.", "The states at the Fermi level are averaged over about 0.1 eV.", "The formation energy is relative to ferromagnetic fcc Ni and fcc Cu.", "r²SCAN can give a metal moments that are too large, or that the real one lacks, and can choose the wrong order."], "caution": "Some of these results are doubtful; see the notes after them.", "values": {"formation_energy_eV_per_atom": 0.067, "energy_above_hull_meV_per_atom": 67, "cohesive_energy_eV_per_atom": 4.4, "band_gap_eV": 0.0, "states_at_fermi_level_per_eV_per_atom": 0.76, "unenhanced_sommerfeld_coefficient_mJ_per_K2_per_mol_of_atoms": 1.79, "density_g_per_cm3": 9.27, "volume_Å3_per_atom": 10.73, "magnetic_order": "ferromagnetic", "kind_of_order_is_decided_in_this_method": true, "net_moment_μB_per_formula_unit": 1.72, "dimensions_of_bonding": 3, "is_polar": false, "nearest_neighbours_Å": {"Ni–Ni": 2.45, "Ni–Cu": 2.47}, "neighbours": {"Ni": "8 Ni (2 at 2.45, 4 at 2.48 and 2 at 2.49 Å) and 4 Cu (2 at 2.47 and 2 at 2.49 Å) [anticuboctahedron]", "Cu": "12 Ni (6 at 2.47 and 6 at 2.49 Å) [anticuboctahedron]"}, "shortest_distances_of_other_pairs_Å": {"Cu–Cu": 3.5}, "lowest_mixture_of_other_formulas": [{"formula": "Ni", "share_of_atoms": 0.75}, {"formula": "Cu", "share_of_atoms": 0.25}], "energy_above_that_mixture_meV_per_atom": 67}, "structure": {"cell": {"a": 4.935, "c": 4.069}, "sites": [["Ni", "6h", 0.8346, 0.6692, 0.25], ["Cu", "2c", "1/3", "2/3", 0.25]], "relaxed_in": "r²SCAN", "before_relaxation": {"source": "a calculated one from the Alexandria database", "space_group": "P6_3/mmc", "cell": {"a": 5.003, "c": 4.107}, "sites": [["Ni", "6h", 0.8345, 0.669, 0.25], ["Cu", "2c", "1/3", "2/3", 0.25]]}}, "notes_on_the_results": {"notes": ["Another structure of this formula, one from Alexandria in space group R-3m, lies 41 meV per atom below the crystal. That structure has a formation energy of 0.026 eV per atom and 10.7 Å³ per atom, and is listed with 4 atoms in its primitive cell. On its own mesh of k-points, that structure's gap is zero in r²SCAN."]}, "run_times": {"relaxation_and_ground_state": ["The learned potential PET-OMat, first guess at the structure, which DFT may not use (8 atoms): 11 s on 4 vCPUs (AMD EPYC).", "r²SCAN single point, 8 runs (8 atoms): from 6 s (640 k-points, light settings) to 47 s (640 k-points, spin-polarised, light settings) on 4 vCPUs (AMD EPYC), summing to 2.6 min.", "r²SCAN single point, 8 runs (16 atoms, spin-polarised): from 18 s (320 k-points, light settings) to 81 s (384 k-points, light settings) on 16 vCPUs (AMD EPYC), summing to 4.9 min.", "r²SCAN relaxation, 4 runs (spin-polarised, 5 steps): from 12 s (8 atoms, 576 k-points) to 27 s (16 atoms, 252 k-points) on 16 vCPUs (AMD EPYC), summing to 78 s.", "r²SCAN single point with band energies (8 atoms, 1,200 k-points, bands at 209 k-points, spin-polarised): 18 s on 16 vCPUs (AMD EPYC).", "Together these used 1.9 vCPU-hours."]}}